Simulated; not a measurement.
{"formula": "Ag2HgSiS4", "space_group": "I-42m", "property": "point defect", "of": {"defect": "Hg on Ag's site"}, "method": {"name": "HSE06 supercell at one k-point, with the atoms held where r²SCAN left them after a search in PBEsol, and corrected for its size", "program": "VASP 6.6.1, with our DFT code for the band gap and the permittivities, and pydefect 0.10.1 for the correction"}, "notes": ["Charges from +1 to −1 were calculated, in a supercell of 48 atoms whose images lie 10.5 Å apart. There, at one mean-value k-point, away from Γ, VASP relaxed twelve defect structures with PBEsol, and then, with r²SCAN, the best at each charge that the defect held. A relaxation stops, often at its first step in the second functional, once it is predicted to gain under 4 meV more in the first or 8 meV in the second, and that gain is counted. One that runs out of steps may have up to 50 meV left. The size correction (after Kumagai and Oba) uses a static permittivity of 9.4 to 15.1 by axis.", "VASP then ran HSE06 on four of the defect's structures and on the perfect cell, with the atoms held. Those are the states that were stable in r²SCAN or might become so, and the hybrid hasn't tested any other charge. The valence-band top is the perfect cell's highest level, moved by r²SCAN's step from its k-point to the true top, and the gap of 1.5 eV is HSE06's by our DFT code. These values leave out spin–orbit coupling, which hardly changes the ground state's gap.", "Only the nearest neighbours are listed, so longer bonds may be left out.", "A shallow level's depth isn't the hybrid's own, since the model takes its mass and permittivity from the study in r²SCAN.", "The remaining notes are on the crystal's structure and ground state.", "r²SCAN puts Cu's and Ag's filled d levels too high, so such a compound's gap is typically 0.6 to 1.1 eV too narrow, and can close."], "caution": "The crystal's structure or ground state is in some doubt; see the notes after the results.", "structure": {"cell": {"a": 5.567, "c": 11.573}, "sites": [["Ag", "4d", 0, 0.5, 0.25], ["Hg", "2a", 0, 0, 0], ["Si", "2b", 0, 0, 0.5], ["S", "8i", 0.2155, 0.2155, 0.3873]], "relaxed_in": "r²SCAN", "starting_structure": "a calculated one, made by putting other elements into a structure from the Materials Project or the Crystallography Open Database and relaxing it with the learned potential PET-OMat"}, "values": {"host_band_gap_eV": 1.53, "stable_charges": [1, 0], "transition_levels": [{"charges": "+1/0", "above_valence_band_eV": 1.51, "below_conduction_band_eV": 0.02, "kind": "shallow donor"}]}, "ground_state": {"method": "r²SCAN", "program": "our DFT code", "energy_above_hull_meV_per_atom": 10, "magnetic_order": "none"}, "notes_on_the_results": {"notes": ["As the Fermi level rises through the gap, the defect's charge goes from +1 to 0. (+1/0) is shallow: no deeper state of its electron was found, and a hydrogen-like model with a calculated band mass of 0.2 free-electron masses binds it by roughly 0.017 eV. No negative state was found to be stable in the gap (though the crossing (+1/−1) lies only 0.24 eV inside the conduction band).", "Counting from the valence-band top, the study from r²SCAN's energies, in the same gap, has (+1/0) shallow, about 0.017 eV from the conduction-band bottom by a hydrogen-like model.", "At a charge of +1, it has 4 S at 2.59 Å, where Ag had 4 S at 2.54 Å.", "The remaining notes are on the crystal's structure and ground state.", "The crystal lies 10 meV per atom above another structure of this formula, one built by analogy with a form of Cu₂HgSiS₄, in space group Pmn2_1."], "on_the_method": {"known_error": "This sort of defect wasn't checked systematically, but donors' levels deeper than 0.1 eV were 0.3 eV from measured ones on average, and anion vacancies' 0.5 eV."}}, "run_times": {"this_property": ["Our DFT code, HSE06 single point with band energies (8 atoms, 75 k-points, bands at 3 k-points): 37 s on 16 vCPUs (AMD EPYC).", "Our DFT code, r²SCAN single point with band energies (8 atoms, 147 k-points, bands at 4 k-points): 7 s on 4 vCPUs (AMD EPYC).", "Our DFT code, r²SCAN DFPT Γ-point phonons, permittivity and Born charges with their ground state (8 atoms, 147 k-points, 8×8×8 k-mesh for the density and further k-points of its own for the field's response): 43 s on 16 vCPUs (AMD EPYC).", "Our DFT code, r²SCAN DFPT Γ-point phonons with their ground state (8 atoms, 600 k-points): 47 s on 16 vCPUs (AMD EPYC).", "pydefect, finite-size charge corrections, 13 runs: 2 to 5 s each on 4 vCPUs (AMD EPYC), summing to 35 s.", "Its runs, timed or not, include those on the perfect crystal, and the semilocal search for the defect's structures."]}}